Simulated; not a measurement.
{"formula": "Pt15ZnSn4", "space_group": "P4/mmm", "property": "relaxed structure and formation energy", "method": {"name": "r²SCAN", "program": "our DFT code", "known_error": "On alloys and other crystals with few anions or none in our tests, it missed measured formation enthalpies by 0.05 eV per atom and volumes by 1.5% on average. Its competing phases and elements may have used any of our builds. Put on one zero, their energies agreed within 0.13 meV per atom in nine of ten, but about one magnetic run in fifty ended in another state."}, "notes": ["A learned potential took the relaxation's first steps, and DFT finished it. No distortion of lower symmetry was looked for, except any that an order of spins or orbitals brings, so the crystal may be unstable against one.", "The values with spin–orbit coupling rest on a further run, with no atom moved. All the others leave it out. In our tests on six compounds, our DFT code and VASP differed by 0.01 eV per atom on average in the coupling's effect on the formation energy.", "The hull is built from a list of measured and predicted phases of these elements, in the same method. Most of those were relaxed by a learned potential and then loosely by DFT, which in a few left the potential's cell as it was.", "In our tests the cohesive energies of 22 transition metals missed by 0.4 eV per atom on average, and a compound carries its elements' errors in proportion.", "The states at the Fermi level are averaged over about 0.1 eV.", "A label such as Pt1 counts that element's sites, in the structure's order.", "The formation energy is relative to fcc Pt, hcp Zn and grey Sn.", "Our list of phases has no other structure of this formula, so none was compared.", "r²SCAN puts grey tin, the reference for Sn, about 0.1 eV per atom too far below white tin, the metal (against the real difference in Mehl et al., arXiv:2010.07168). So a metal's formation energy can be about 0.1 eV too high for each Sn atom, as our fit to measured intermetallics also finds, with a wide scatter. That changes its energy above the hull only where elemental Sn is a competing phase."], "values": {"formation_energy_eV_per_atom": -0.394, "energy_above_hull_meV_per_atom": 0, "cohesive_energy_eV_per_atom": 5.38, "band_gap_eV": 0.0, "states_at_fermi_level_per_eV_per_atom": 0.43, "unenhanced_sommerfeld_coefficient_mJ_per_K2_per_mol_of_atoms": 1.0, "density_g_per_cm3": 18.0, "volume_Å3_per_atom": 15.99, "magnetic_order": "none", "formation_energy_with_spin_orbit_eV_per_atom": -0.36, "band_gap_with_spin_orbit_eV": 0.0, "states_at_fermi_level_with_spin_orbit_per_eV_per_atom": 0.37, "dimensions_of_bonding": 3, "is_polar": false, "nearest_neighbours_Å": {"Pt–Pt": 2.75, "Pt–Zn": 2.75, "Pt–Sn": 2.8}, "neighbours": {"Pt1": "8 Pt at 2.75 Å and 4 Zn at 2.83 Å [cuboctahedron]", "Pt2, Pt3 and Pt6": "8 Pt at 2.83 to 2.87 Å and 4 Sn at 2.83 to 2.90 Å [cuboctahedron]", "Pt4": "4 Sn at 2.83 Å and 8 Pt (4 at 2.84 and 4 at 2.85 Å) [cuboctahedron]", "Pt5": "8 Pt (2 at 2.75, 4 at 2.83 and 2 at 2.87 Å), 2 Zn at 2.75 Å and 2 Sn at 2.80 Å [cuboctahedron]", "Zn": "12 Pt (8 at 2.75 and 4 at 2.83 Å) [cuboctahedron]", "Sn1 and Sn2": "12 Pt at 2.80 to 2.90 Å [cuboctahedron]"}, "shortest_distances_of_other_pairs_Å": {"Zn–Sn": 3.84, "Zn–Zn": 4.0, "Sn–Sn": 4.0}, "lowest_mixture_of_other_formulas": [{"formula": "Pt12ZnSn3", "space_group": "P4/mmm", "share_of_atoms": 0.8, "formation_energy_eV_per_atom": -0.393, "structure_is_from": "Alexandria"}, {"formula": "Pt3Sn", "space_group": "Pm-3m", "share_of_atoms": 0.2, "formation_energy_eV_per_atom": -0.393, "structure_is_from": "the Materials Project"}], "energy_above_that_mixture_meV_per_atom": -1}, "structure": {"cell": {"a": 3.999, "c": 19.995}, "sites": [["Pt", "1a", 0, 0, 0], ["Pt", "2e", 0, 0.5, 0.5], ["Pt", "2g", 0, 0, 0.1974], ["Pt", "2g", 0, 0, 0.3991], ["Pt", "4i", 0, 0.5, 0.0941], ["Pt", "4i", 0, 0.5, 0.2974], ["Zn", "1c", 0.5, 0.5, 0], ["Sn", "2h", 0.5, 0.5, 0.1923], ["Sn", "2h", 0.5, 0.5, 0.3976]], "relaxed_in": "r²SCAN", "before_relaxation": {"source": "a guess, made by putting other elements into another crystal's structure, and relaxing or resizing it with learned potentials", "space_group": "P4/mmm", "cell": {"a": 3.987, "c": 20.052}, "sites": [["Pt", "1a", 0, 0, 0], ["Pt", "2e", 0, 0.5, 0.5], ["Pt", "2g", 0, 0, 0.1969], ["Pt", "2g", 0, 0, 0.3988], ["Pt", "4i", 0, 0.5, 0.095], ["Pt", "4i", 0, 0.5, 0.2975], ["Zn", "1c", 0.5, 0.5, 0], ["Sn", "2h", 0.5, 0.5, 0.195], ["Sn", "2h", 0.5, 0.5, 0.3986]]}}, "notes_on_the_results": {"notes": ["The relaxed crystal is itself among the listed phases, one built by analogy with a form of Pd₁₅ZnSn₄.", "No lower state came from starting with parallel or opposed spins."]}, "run_times": {"relaxation_and_ground_state": ["The learned potential PET-MAD, first guess at the structure, which DFT may not use (20 atoms): 12 s on 4 vCPUs (Intel Xeon).", "Our DFT code, r²SCAN single point, 9 runs (20 atoms): from 25 s (98 k-points, light settings) to 83 s (98 k-points, spin-polarised, light settings) on 4 vCPUs (Intel Xeon), summing to 7.3 min.", "Our DFT code, r²SCAN single point, 3 runs: from 14 s (20 atoms, 676 k-points) to 57 s (40 atoms, 81 k-points, spin-polarised, light settings) on 16 vCPUs, summing to 88 s.", "Our DFT code, r²SCAN relaxation (20 atoms, 128 k-points, 5 steps): 11 s on 16 vCPUs (AMD EPYC).", "Our DFT code, r²SCAN single point with band energies (20 atoms, 144 k-points, bands at 96 k-points): 15 s on 16 vCPUs (AMD EPYC).", "Our DFT code, r²SCAN single point with density of states (20 atoms, 50 k-points, 400-point k-mesh for the density of states): 16 s on 16 vCPUs (AMD EPYC).", "Our DFT code, r²SCAN+SOC single point with density of states (20 atoms, 50 k-points, 400-point k-mesh for the density of states): 51 s on 16 vCPUs (AMD EPYC).", "Together these used 78 vCPU-minutes."]}}